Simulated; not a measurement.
{"formula": "Cs2TiBr2F4", "space_group": "I4/mmm", "property": "band gap", "method": {"name": "HSE06, without phonons or spin–orbit coupling, but for the values that name the coupling", "program": "dft", "known_error": "We have no test on such crystals, and in our tests on other compounds of early transition metals HSE06 was usually wider than the measured gap, mostly an edge of absorption, by 0.4 to 1.0 eV."}, "notes": ["The change that spin–orbit coupling makes to the gap is from HSE06 made self-consistent with it.", "Coordinates of k are in the reciprocal axes of the conventional cell."], "values": {"band_gap_eV": 4.07, "gap_type": "indirect", "valence_top_at": "Γ", "conduction_bottom_at": "zone-boundary point k = (0.5, 0.5, 0)", "least_direct_gap_eV": 4.11, "least_direct_gap_at": "Γ", "band_gap_with_spin_orbit_eV": 3.99, "gap_type_with_spin_orbit": "indirect, but nearly direct", "least_direct_gap_with_spin_orbit_eV": 4.02}, "structure": {"cell": {"a": 7.096, "c": 8.634}, "sites": [["Cs", "4d", 0, 0.5, 0.25], ["Ti", "2a", 0, 0, 0], ["Br", "4e", 0, 0, 0.2954], ["F", "8h", 0.185, 0.185, 0]], "relaxed_in": "r²SCAN+rVV10", "starting_structure": "a calculated one from the Alexandria database"}, "ground_state": {"method": "r²SCAN+rVV10", "program": "dft", "energy_above_hull_meV_per_atom": 34, "band_gap_eV": 3.04, "magnetic_order": "none"}, "run_times": {"this_property": ["HSE06 single point with band energies (9 atoms, 3×3×3 k-mesh, bands at 5 k-points): 14 s on 16 vCPUs (Intel Xeon).", "r²SCAN+SOC single point with band energies (9 atoms, 3×3×3 k-mesh, with a search for the band edges over many further k-points): 12 s on 16 vCPUs (Intel Xeon).", "HSE06+SOC single point with band energies (9 atoms, 3×3×3 k-mesh, bands at 1 k-point): 65 s on 16 vCPUs (Intel Xeon).", "r²SCAN single point, 2 runs (9 atoms): 8 s (75 k-points) and 15 s (192 k-points) on 4 vCPUs (Intel Xeon).", "r²SCAN single point with band energies, 2 runs (9 atoms, 75 k-points): 9 s (bands at 14 k-points) and 14 s (bands at 36 k-points) on 4 vCPUs (Intel Xeon).", "Together these used 27 vCPU-minutes."]}}